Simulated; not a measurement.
{"formula": "Sc2Cr4Si5", "space_group": "Ibam", "property": "vacancy", "of": {"defect": "Si vacancy", "site": ["Si", "8j", 0.0773, 0.5632, 0], "charge": 0}, "method": {"name": "r²SCAN supercell, relaxed in a fixed cell", "program": "dft", "known_error": "In 25 pure metals the vacancy's energy was 0.3 eV from the measured one on average and up to 1.1 eV off; no alloy or metallic compound was checked, and of magnetic compounds only two oxides, whose O vacancies were 0.3 and 0.9 eV too high."}, "notes": ["It is in an antiferromagnetic supercell of 110 atoms that repeats every 11.6 Å.", "In the compound the chemical potential of Si is at most its element's, and wherever it is lower, the vacancy costs less by as much.", "An element's sites are numbered in the order in which the structure lists them.", "The remaining notes are on the crystal's structure and ground state.", "r²SCAN puts the magnetic metals Cr, Fe and Co too low in energy beside many of their compounds, so one that has been made can seem unstable, most of all where that element is among its competing phases.", "r²SCAN can give a metal moments that are too large, or that the real one lacks, and can choose the wrong order."], "caution": "The crystal's structure or ground state is in some doubt; see the notes after the results.", "structure": {"cell": {"a": 7.591, "b": 16.163, "c": 4.931}, "sites": [["Sc", "8j", 0.12, 0.1417, 0], ["Cr", "8g", 0, 0.309, 0.25], ["Cr", "8j", 0.2448, 0.4382, 0], ["Si", "4a", 0, 0, 0.25], ["Si", "8j", 0.0773, 0.5632, 0], ["Si", "8j", 0.2043, 0.7905, 0]], "relaxed_in": "r²SCAN", "starting_structure": "a calculated one from the Materials Project"}, "values": {"formation_energy_with_its_atom_put_in_its_element_eV": 1.77, "the_same_with_no_atom_moved_eV": 2.18, "element_as": "Si (space group Fd-3m)", "change_of_net_moment_muB": 0.6}, "ground_state": {"method": "r²SCAN", "program": "dft", "energy_above_hull_meV_per_atom": 3, "magnetic_order": "antiferromagnetic"}, "notes_on_the_results": {"notes": ["Of the sites that DFT relaxed, the cheapest is Si2.", "Relaxing moves the nearest atoms: 3 Si by 0.12 Å inwards on average; 6 Cr by up to 0.13 Å outwards; 1 Sc by 0.23 Å inwards.", "A learned potential (PET-OMat) gave DFT its first guesses, and found no other low minimum by pushing the atoms around this vacancy. Also relaxed: Si3, 0.76 eV higher (its largest move is Sc's 0.21 Å); Si1, 0.78 eV higher (its largest move is Cr's 0.13 Å). That comparison is only on the relaxation's coarser k-points.", "The remaining notes are on the crystal's structure and ground state.", "In its magnetic order, a distortion shifts atoms by up to 0.01 Å, which is averaged out in the structure that is given."]}, "run_times": {"this_property": ["The learned potential PET-OMat, relaxations of a supercell with a vacancy (109 atoms, 3 defect positions): 33 s on 16 vCPUs (Intel Xeon).", "r²SCAN relaxation in a fixed cell, 4 runs (12 k-points, spin-polarised): from 3.8 min (110 atoms, 4 steps) to 14 min (109 atoms, 7 steps) on 16 vCPUs (AMD EPYC), summing to 28 min.", "r²SCAN single point, 5 runs (spin-polarised): from 19 s (22 atoms, 60 k-points) to 3.7 min (109 atoms, 12 k-points) on 16 vCPUs (AMD EPYC), summing to 14 min.", "r²SCAN single point (109 atoms, 100 k-points, spin-polarised): 9.8 min on 32 vCPUs (AMD EPYC).", "Together these used 16 vCPU-hours.", "Its runs, timed or not, include those on the perfect crystal, but not any shared ones behind its element's energy."]}}